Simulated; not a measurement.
{"material": "amorphous In₄₃Zn₃₉Sn₁₈ oxide", "nominal_atomic_percent": {"In": 17.95, "O": 58.25, "Sn": 7.52, "Zn": 16.28}, "how_its_cells_were_made": "The learned potential PET-MAD-S 1.6 cooled 6 melts of about 100 atoms (starting temperature 2800 to 3400 K) at 61 to 210 K/ps, with its pressure corrected to DFT's, to 45% of their starting temperature, and then to 300 K in a few ps. VASP, in r²SCAN+rVV10 without spin, then relaxed each glass's atoms and volume at 0 K. Springs kept the hot anions from pairing. So fast a quench leaves more disorder than a real glass has, and the composition may really crystallise or unmix.", "cell": "Number 2 of 6. One cell's values scatter about the glass's.", "atoms_in_the_cell": {"In": 18, "O": 59, "Sn": 8, "Zn": 16}, "structure": {"method": "A learned potential's quench, last relaxed in r²SCAN+rVV10 by our DFT code.", "cubic_cell_side_angstrom": 10.833, "positions_angstrom": {"In": [[3.16, 6.03, 3.02], [4.74, 8.78, 3.07], [9.79, 1.5, 5.04], [2.3, 7.99, 7.83], [9.7, 7.39, 0.93], [2.64, 0.75, 8.28], [2.62, 4.5, 8.7], [8.97, 4.59, 10.05], [6.17, 6.31, 0.62], [6.56, 7.51, 8.37], [0.42, 4.76, 4.88], [1.86, 10.67, 5.16], [0.58, 2.17, 10.38], [4.77, 9.43, 6.1], [3.54, 3.71, 0.9], [7.84, 8.51, 3.74], [5.93, 3.75, 8.7], [8.34, 9.8, 6.87]], "O": [[8.58, 8.02, 7.95], [4.24, 3.37, 9.77], [0.94, 9.35, 3.83], [3.28, 7.91, 1.87], [0.82, 6.78, 1.45], [9.14, 10.75, 8.53], [1.1, 0.26, 9.59], [9.7, 3.43, 5.85], [6.28, 9.61, 7.58], [6.23, 9.5, 4.55], [10.21, 6.24, 10.04], [0.49, 0.93, 6.28], [9.65, 0.85, 0.17], [1.35, 6.03, 8.01], [9.84, 6.2, 5.69], [4.13, 4.58, 7.21], [6.85, 0.48, 10.64], [4.08, 1.61, 6.92], [1.7, 2.63, 8.59], [2.21, 4.18, 2.63], [3.96, 10.72, 9.71], [5.66, 1.84, 4.56], [9.24, 9.16, 5.12], [2.16, 1.85, 0.99], [6.57, 7.93, 2.11], [4.45, 4.4, 4.58], [8.18, 5.76, 1.04], [4.74, 2.07, 1.75], [9.45, 7.35, 3.11], [8.63, 8.89, 10.78], [4.35, 7.55, 7.07], [0.44, 8.36, 9.2], [0.08, 9.43, 1.1], [3.75, 10.2, 4.3], [9.0, 5.27, 7.99], [5.92, 8.26, 10.33], [6.7, 3.77, 6.73], [1.98, 4.73, 10.69], [10.27, 3.56, 0.64], [10.53, 1.45, 3.1], [9.77, 2.75, 8.9], [7.41, 4.99, 4.29], [1.46, 6.49, 4.31], [2.63, 1.78, 4.3], [7.4, 3.15, 10.37], [7.99, 10.3, 2.47], [6.77, 6.51, 6.43], [4.44, 7.09, 4.34], [2.84, 9.91, 6.95], [3.06, 7.55, 9.72], [10.23, 4.39, 3.12], [4.76, 5.26, 1.69], [1.65, 3.74, 6.14], [6.67, 1.62, 8.27], [0.52, 8.19, 6.65], [6.44, 5.68, 9.45], [4.95, 10.09, 1.39], [7.98, 0.74, 5.62], [7.56, 2.4, 2.67]], "Sn": [[3.46, 3.06, 5.73], [10.79, 7.84, 4.76], [10.27, 6.9, 8.02], [6.92, 9.56, 0.79], [8.33, 1.49, 9.5], [10.36, 9.92, 9.98], [8.21, 4.97, 6.17], [4.94, 5.95, 5.9]], "Zn": [[4.27, 1.09, 3.41], [6.44, 1.85, 6.36], [1.5, 8.57, 2.1], [1.48, 6.69, 10.41], [3.77, 0.76, 0.58], [3.99, 8.78, 10.77], [0.65, 4.84, 1.54], [5.69, 0.09, 8.95], [1.51, 2.3, 2.78], [7.08, 0.65, 3.8], [6.24, 3.56, 3.78], [9.34, 2.87, 2.18], [9.88, 10.79, 2.0], [8.63, 5.49, 2.94], [6.54, 2.15, 1.02], [0.18, 2.75, 7.31]]}}, "density": {"method": "The volume that VASP's r²SCAN+rVV10 gave after the learned potential's quench.", "known_error": "It was 4% from the measured density (root mean square) in 45 oxide glasses and dense films.", "g_per_cm3": 6.54}, "thermal_conductivity": {"method": "Calculated by the harmonic theory of Allen and Feldman, in r²SCAN+rVV10 without spin, by our plane-wave PAW DFT code. That relaxed the cell's atoms again at its volume, to 0.003 eV/Å, and found its force constants by perturbation theory, at 500 eV and Γ. They were interpolated to 4×4×4 wavevectors, with the long-ranged forces of the Born charges. A mode's diffusivity sums its couplings to the others by the heat flux, and we gave that sum's delta function a Gaussian's standard deviation of 0.98 meV, which is four spacings of the lower half of the modes. The modes have Bose–Einstein statistics, and the structure is frozen at every temperature. Anharmonicity, the long free paths of sound waves, any electrons' heat and a film's interfaces are left out.", "known_error": "It usually reads low, and it failed its check on films. For about 55 bulk oxide glasses at room temperature, it gave a median 0.8 of the measured value, and 0.65 to 1.1 for eight in ten. About a quarter of those were measured as diffusivities, which we multiplied by our own heat capacities. For 19 oxide and nitride films the median was 0.8 too, but that range was 0.5 to 1.6, and it predicted the changes between one laboratory's films no better than assuming none. In–Zn and In–Ga–Zn oxides read 0.45 to 0.75, and no oxide of Hf or Zr could be checked. Other temperatures are nearly unchecked, and the cold values can be much lower still, as Si₃N₄'s was at 100 K.", "at_300_k_w_per_m_k": 0.822, "along_x_y_and_z_at_300_k_w_per_m_k": [0.835, 0.809, 0.821], "by_temperature_w_per_m_k": {"100 K": 0.468, "150 K": 0.612, "200 K": 0.71, "250 K": 0.776, "300 K": 0.822, "400 K": 0.876, "500 K": 0.905, "600 K": 0.922}}, "dielectric_response": {"method": "Perturbation theory in r²SCAN+rVV10 by our DFT code, on a shifted 2×2×2 mesh, with the ions' part from the harmonic modes at Γ. One soft mode can dominate that part in a cell.", "known_error": "These weren't themselves checked against measurements. In 356 oxide cells both constants were a median 2% above those of a method in VASP, whose static constant erred by about 25% against measured oxides. That one was 1.6 to 1.8 times too high for five of nine films with much La or Zr, and only 0.4 to 0.6 of the four highest measured constants, those of Nb₂O₅, SrTa₂O₆, LaLuO₃ and a bismuth borate.", "electronic_dielectric_constant": 4.43, "static_dielectric_constant": 13.8, "mean_born_charges_e": {"In": 3.26, "O": -2.13, "Sn": 4.04, "Zn": 2.16}}, "notes_on_the_results": {"remarks": ["1 of the 6 melts showed Bragg peaks at first, and ended amorphous only when cooled again, faster."]}, "run_times": ["r²SCAN+rVV10 relaxation, perturbation theory with a field and Allen–Feldman sums in our DFT code (101 atoms): 740 s on 16 vCPUs (AMD EPYC)."]}